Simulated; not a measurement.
{"film": "amorphous In–Ga–Zn oxide (In:Ga:Zn = 1:1:4)", "defect": "one Cl in place of an O", "method": "Plane-wave PAW DFT in our DFT code, at the one k-point (¼, ¼, ¼) and at the film's own fixed lattice. r²SCAN found the structures, with the middle of a smooth cutoff at 330 eV in the searches and then at 540 eV. HSE06, DD-PBE0 and HISS are single points at those structures, at 510 eV. DD-PBE0 has 1/ε∞ = 0.272 of exact exchange, by the film's calculated ε∞, and HISS is a double range-separated hybrid. An even number of electrons was relaxed without spin, and then tested for a lower magnetic state in r²SCAN, but not in the hybrids. \"HSE06, relaxed\" is no single point, but has each structure converged again in HSE06. At each charge DFT relaxed starting structures about the site. Where a first round of those gave a form of the wanted sort, with an even number of electrons, a learned potential proposed more. The lowest form of that sort was taken, which needn't be the lowest in the cell. Where hops were searched, it then settled, step by step, into any lower minimum that it reaches with its charge kept, either over less than 0.2 eV or, if that minimum is no hop away, by a way no higher than its lowest hop. The film wasn't annealed about it. At +1 it's the ion Cl⁻ at the chosen O's site, or within 2.5 Å of it. At −1, r²SCAN searched for a form that traps two further electrons on metals, of which one lies within 4.2 Å of that site or of the ion. Where there is none, or the level (+1/−1) lies over the conduction edge, it's a shallow donor as far as this search shows, and any such trap is at most metastable. Its starts had the ion at or beside its site, so that form and level are for an ion that has had no time to diffuse away. Parting into a neutral vacancy and a distant ion is often lower, and is estimated apart, where both were calculated. That adds the vacancy's formation energy to that of the added ion that is its cell's lowest in r²SCAN, with no interaction or barrier. Charge 0 wasn't searched, since all three traps of one electron that we tested gave it to the band in a larger cell. A formation energy has the Fermi level at the same method's conduction edge, counts Cl from ½Cl₂ and O from ½O₂ at rest, and has Kumagai and Oba's correction for a charge's images. A level (q/q′) is the Fermi level at which those charges' lowest forms tie. Unless they say otherwise, levels are counted from the same method's conduction edge in the perfect cell, with its atoms at rest, so a positive one is in the band. The valence edge is that cell's highest filled level, and a level under it means that the holes would rather be in the band. Two charges' forms may lie at different places, and what is calculated from both then includes the energy of that move. A site that has no such form, as one that traps nothing, has no value. Two sites that lead to one form count once. Each quantity is over the sites that have it in all the methods shown, if there are at least four, and a method that lacks over a fifth of its sites isn't shown. Any groups are by the metals about the defect's anion, or for a level or a filling about the O that was taken out.", "film's_making": "The film is modelled by 6 cubic, periodic and stoichiometric cells of 156 atoms, with no surface and no hydrogen of their own. A learned potential cooled each from a melt, at 10 K/ps from 1,900 to 700 K, at no pressure. 2 more of this film's cells were dropped for beginning to crystallise. r²SCAN relaxed the cells to zero pressure, though a cube keeps a shear stress of about 1 GPa, and aged them: it put a vacancy (neutral, and +2) or a proton at each O, or a hydride beside each metal atom, relaxed, undid that and relaxed again, and kept any form that was over 0.04 eV lower with no O–O or metal–metal bond. A wider search can still find lower ones. A sputtered or ALD film isn't made so, and its structure may differ.", "known_errors": {"levels": "At 30 sites of ten such defects in three compositions, r²SCAN's search was repeated with up to twice the starts and other random shakes. Of their 55 forms, 51 kept their energy within 0.05 eV. The other four differed by 0.3 to 0.5 eV (20 to 35% of r²SCAN's mean gap), two each way, so a search can miss a lower form. The two that fell were among the five traps beside F or Cl, so the level (+1/−1) may well be too high, there by 0.15 eV. In cells four times as large, relaxed again in r²SCAN at the lower cutoff and with no new search, 55 formation energies moved by 0.13 eV, and 39 levels by 0.12 (root mean squares; both about 9% of that gap). Those of charged added O, of two holes and of two trapped electrons moved by up to 0.5. At the same structures, 16 r²SCAN levels differed in VASP by 0.04 eV, and 47 formation energies by 0.08 (root mean squares; 3 and 6% of that gap). At 15 sites this defect's formation energy at +1 was higher there, by 0.13 eV (9%) on average, for a reason that we haven't traced. From each method's conduction edge, 27 two-electron levels of added O, and of N, F or Cl in an O's place, lay on average 0.60 eV higher in r²SCAN than in the RPA with G₀W₀'s edge, and 0.42 higher in HSE06 (20 and 14% of G₀W₀'s gap). DD-PBE0's and HISS's differed from the RPA's by 2 and 4% of it (root mean squares)."}, "lab_check": {"levels": "No energy or level of this defect in an amorphous film was compared with a measurement, so those and their trends with composition are unchecked. In crystals, the enthalpies of making ZnCl₂, GaCl₃ and InCl₃ from their metals' oxides and Cl₂, with O₂ given off, were compared with measured ones, at 298 K and with r²SCAN's harmonic modes. HSE06's were 0.06 eV off for each Cl (a root mean square; 25% of these small enthalpies), within our bar of 0.2 eV, r²SCAN's 28%, DD-PBE0's 24% and HISS's 9%. HSE06's changes between metals were off by 12% of the measured changes, within our bar of 50%. None has dispersion, which would lower these open crystals, so errors may cancel there. HSE06's gap of amorphous InGaZnO₄ is 21% under measured ones, and DD-PBE0's and HISS's are 8 to 9% over."}, "density_g/cm³": 5.7, "sites": "6 in 6 cells, each an O that was chosen at random, apart from its cell's others", "of_which_are_in_a_lower_form_of_their_cell,_to_which_the_defect_led,_and_needn't_be_typical": 1, "of_which_had_their_hops_searched,_and_so_could_settle_lower": 6, "mean_gap_eV": {"r²SCAN": 1.21, "HSE06": 2.37, "DD-PBE0": 3.28, "HISS": 3.26, "HSE06, relaxed": 2.42}, "sites_with_a_form_from_r²SCAN's_search,_by_charge": {"+1": 6, "−1": 6}, "sites_with_both_even_charges,_by_the_stablest_at_the_conduction_edge": {"r²SCAN": {"+1": 6}, "HSE06": {"+1": 6}, "DD-PBE0": {"+1": 5, "−1": 1}, "HISS": {"+1": 6}, "HSE06, relaxed": {"+1": 6}}, "the level (+1/−1) from the conduction edge, in eV": {"sites": 6, "mean": {"r²SCAN": 0.9, "HSE06": 0.69, "DD-PBE0": 0.32, "HISS": 0.44, "HSE06, relaxed": 0.66}, "standard_deviation": {"r²SCAN": 0.29, "HSE06": 0.27, "DD-PBE0": 0.27, "HISS": 0.27, "HSE06, relaxed": 0.26}, "least": {"r²SCAN": 0.57, "HSE06": 0.35, "DD-PBE0": -0.02, "HISS": 0.07, "HSE06, relaxed": 0.32}, "most": {"r²SCAN": 1.32, "HSE06": 1.03, "DD-PBE0": 0.64, "HISS": 0.68, "HSE06, relaxed": 0.99}, "note": "At 3 of the 6 the trap is shallow in r²SCAN, and a larger cell may not hold it."}, "the formation energy at charge +1, in eV": {"sites": 6, "mean": {"r²SCAN": 1.09, "HSE06": 1.43, "DD-PBE0": 1.79, "HISS": 1.8, "HSE06, relaxed": 1.45}, "standard_deviation": {"r²SCAN": 0.71, "HSE06": 0.75, "DD-PBE0": 0.76, "HISS": 0.81, "HSE06, relaxed": 0.75}, "least": {"r²SCAN": 0.25, "HSE06": 0.5, "DD-PBE0": 0.86, "HISS": 0.78, "HSE06, relaxed": 0.53}, "most": {"r²SCAN": 2.05, "HSE06": 2.44, "DD-PBE0": 2.81, "HISS": 2.88, "HSE06, relaxed": 2.45}}, "the formation energy at charge −1, in eV": {"sites": 6, "mean": {"r²SCAN": 2.9, "HSE06": 2.81, "DD-PBE0": 2.43, "HISS": 2.69, "HSE06, relaxed": 2.77}, "standard_deviation": {"r²SCAN": 0.62, "HSE06": 0.61, "DD-PBE0": 0.61, "HISS": 0.63, "HSE06, relaxed": 0.61}, "least": {"r²SCAN": 2.13, "HSE06": 2.11, "DD-PBE0": 1.74, "HISS": 2.07, "HSE06, relaxed": 2.08}, "most": {"r²SCAN": 3.82, "HSE06": 3.82, "DD-PBE0": 3.46, "HISS": 3.82, "HSE06, relaxed": 3.78}, "note": "At 3 of the 6 the trap is shallow in r²SCAN, and a larger cell may not hold it."}, "the Fermi level at which the ion at charge +1 would take two electrons and part into a neutral vacancy and a distant ion, from the conduction edge, in eV": {"sites": 4, "mean": {"r²SCAN": 0.49, "HSE06": 0.3, "DD-PBE0": -0.07, "HISS": 0.08, "HSE06, relaxed": 0.27}, "standard_deviation": {"r²SCAN": 0.21, "HSE06": 0.19, "DD-PBE0": 0.19, "HISS": 0.2, "HSE06, relaxed": 0.19}, "least": {"r²SCAN": 0.3, "HSE06": 0.14, "DD-PBE0": -0.22, "HISS": -0.06, "HSE06, relaxed": 0.11}, "most": {"r²SCAN": 0.74, "HSE06": 0.55, "DD-PBE0": 0.19, "HISS": 0.37, "HSE06, relaxed": 0.52}, "note": "Those that have it needn't be typical."}, "the energy of filling the same site's vacancy from ½Cl₂, from charge 0 to +1, with electrons at the conduction edge, in eV": {"sites": 4, "mean": {"r²SCAN": -2.31, "HSE06": -1.79, "DD-PBE0": -1.48, "HISS": -1.87, "HSE06, relaxed": -1.76}, "standard_deviation": {"r²SCAN": 0.16, "HSE06": 0.12, "DD-PBE0": 0.12, "HISS": 0.18, "HSE06, relaxed": 0.12}, "least": {"r²SCAN": -2.46, "HSE06": -1.95, "DD-PBE0": -1.65, "HISS": -2.08, "HSE06, relaxed": -1.91}, "most": {"r²SCAN": -2.1, "HSE06": -1.66, "DD-PBE0": -1.37, "HISS": -1.65, "HSE06, relaxed": -1.63}, "note": "Those that have it needn't be typical."}, "the energy of filling the same site's vacancy from ½Cl₂, from charge +2 to +1, with electrons at the conduction edge, in eV": {"sites": 4, "mean": {"r²SCAN": -2.26, "HSE06": -2.21, "DD-PBE0": -2.66, "HISS": -2.85, "HSE06, relaxed": -2.22}, "standard_deviation": {"r²SCAN": 0.26, "HSE06": 0.27, "DD-PBE0": 0.26, "HISS": 0.23, "HSE06, relaxed": 0.28}, "least": {"r²SCAN": -2.61, "HSE06": -2.58, "DD-PBE0": -3.02, "HISS": -3.18, "HSE06, relaxed": -2.62}, "most": {"r²SCAN": -2.01, "HSE06": -1.95, "DD-PBE0": -2.42, "HISS": -2.64, "HSE06, relaxed": -1.96}, "note": "Those that have it needn't be typical."}}